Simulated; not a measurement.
{"formula": "Li4Tm3YSe8", "space_group": "R-3m", "property": "relaxed structure and formation energy", "method": {"name": "r²SCAN", "program": "our DFT code", "known_error": "On compounds of trivalent lanthanides with 4f in the core in our tests, it missed measured volumes by 1.5% and five formation enthalpies by 0.1 eV per atom on average. Its competing phases and elements may have used any of our builds. Put on one zero, their energies agreed within 0.13 meV per atom in nine of ten, but about one magnetic run in fifty ended in another state."}, "notes": ["A learned potential took the relaxation's first steps, and DFT finished it. No distortion of lower symmetry was looked for, except any that an order of spins or orbitals brings, so the crystal may be unstable against one.", "The hull is built from a list of measured and predicted phases of these elements, in the same method. Most of those were relaxed by a learned potential and then loosely by DFT, which in a few left the potential's cell as it was.", "A label such as Li1 counts that element's sites, in the structure's order.", "The formation energy is relative to bcc Li, hcp Tm (taken without spin, though weak 5d moments would lower that metal by about 25 meV per atom in r²SCAN with 4f frozen), hcp Y (ferromagnetic in r²SCAN, unlike the real metal; the moments lower that metal by about 40 meV per Y atom) and trigonal Se.", "Our list of phases has no other structure of this formula, so none was compared.", "Tm is calculated as trivalent, with its 4f electrons held in the core, so their moment and levels are left out. Its PAW file is pslibrary's, regenerated with an added f projector that was set by agreement with VASP.", "Holding 4f in the core leaves false steps in formation energy from one lanthanide to the next. The energy above the hull mostly cancels these steps. A frozen 4f shell overstates the lanthanides' contraction. In our r²SCAN tests against measured cells, insulators' volumes were typically 2% too large with Pr or Nd and 1 to 2% too small with Dy to Tm, against 0.5% too large with Y, La or Lu. Tm's empty 4f level may really lie below the conduction band, and narrow the gap.", "The gap in r²SCAN is usually too narrow, unless a real 4f level lies inside it."], "caution": "Some of these results are doubtful; see the notes after them.", "values": {"formation_energy_eV_per_atom": -1.96, "energy_above_hull_meV_per_atom": 1, "band_gap_eV": 2.05, "density_g_per_cm3": 5.76, "volume_Å3_per_atom": 22.62, "magnetic_order_without_4f_moments": "none", "dimensions_of_bonding": 3, "is_polar": false, "nearest_neighbours_Å": {"Li–Se": 2.81, "Tm–Se": 2.82, "Y–Se": 2.85}, "neighbours": {"Li1": "6 Se at 2.81 Å [LiSe₆ octahedron]", "Li2": "6 Se at 2.84 Å [LiSe₆ octahedron]", "Tm": "6 Se at 2.82 Å [TmSe₆ octahedron]", "Y": "6 Se at 2.85 Å [YSe₆ octahedron]", "Se1": "3 Tm at 2.82 Å and 3 Li at 2.84 Å", "Se2": "3 Li (1 at 2.81 and 2 at 2.84 Å), 2 Tm at 2.82 Å and 1 Y at 2.85 Å"}, "shortest_distances_of_other_pairs_Å": {"Li–Tm": 3.98, "Li–Y": 3.98}, "lowest_mixture_of_other_formulas": [{"formula": "LiTmSe2", "space_group": "R-3m", "share_of_atoms": 0.75, "formation_energy_eV_per_atom": -1.961, "structure_is_by_analogy": true}, {"formula": "LiYSe2", "space_group": "R-3m", "share_of_atoms": 0.25, "formation_energy_eV_per_atom": -1.961, "structure_is_from": "the Materials Project"}], "energy_above_that_mixture_meV_per_atom": 1}, "structure": {"cell": {"a": 8.034, "c": 19.423}, "sites": [["Li", "3a", 0, 0, 0], ["Li", "9e", 0.5, 0, 0], ["Tm", "9d", 0.5, 0, 0.5], ["Y", "3b", 0, 0, 0.5], ["Se", "6c", 0, 0, 0.2493], ["Se", "18h", 0.165, 0.835, 0.0834]], "relaxed_in": "r²SCAN", "before_relaxation": {"source": "a calculated one from the Alexandria database", "space_group": "R-3m", "cell": {"a": 8.065, "c": 19.474}, "sites": [["Li", "3a", 0, 0, 0], ["Li", "9e", 0.5, 0, 0], ["Tm", "9d", 0.5, 0, 0.5], ["Y", "3b", 0, 0, 0.5], ["Se", "6c", 0, 0, 0.25], ["Se", "18h", 0.1651, 0.8349, 0.0828]]}}, "notes_on_the_results": {"notes": ["Through its 6 Se, Li1 shares edges with 6 Li and 6 Tm, and corners with 6 Y. Through its 6 Se, Li2 shares edges with 6 Li, 4 Tm and 2 Y, and corners with 6 Tm. Through its 6 Se, Tm shares edges with 6 Li, 4 Tm and 2 Y, and corners with 6 Li. Through its 6 Se, Y shares edges with 6 Li and 6 Tm, and corners with 6 Li.", "No moments survive from a start with parallel spins.", "Whether the band gap is direct is left open, since the calculated cell is nearly 4 copies of a smaller one, whose bands it folds together."]}, "run_times": {"relaxation_and_ground_state": ["The learned potential PET-OMat, first guess at the structure, which DFT may not use (16 atoms): 14 s on 4 vCPUs (AMD EPYC).", "Our DFT code, r²SCAN single point, 2 runs (16 atoms): 19 s (3×3×3 k-mesh, spin-polarised) and 24 s (5×5×5 k-mesh) on 4 vCPUs (Intel Xeon).", "Our DFT code, r²SCAN relaxation (16 atoms, 3×3×3 k-mesh, 6 steps): 24 s on 4 vCPUs (Intel Xeon).", "Our DFT code, r²SCAN single point with band energies (16 atoms, 3×3×3 k-mesh, bands at 42 k-points): 7 s on 16 vCPUs (Intel Xeon).", "Our DFT code, r²SCAN single point with band energies, 3 runs (16 atoms, 3×3×3 k-mesh): from 13 s (bands at 3 k-points) to 23 s (bands at 15 k-points) on 4 vCPUs (Intel Xeon), summing to 57 s.", "Together these used 11 vCPU-minutes."]}}